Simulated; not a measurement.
{"formula": "ZnAl10O16", "space_group": "R3m", "property": "second-order optical susceptibility", "method": {"name": "r²SCAN perturbation theory to third order, for the electrons at low frequency with the ions held", "program": "The DFT code, with our own scripts for the figures over directions", "known_error": "In our tests on 17 crystals with gaps over 1.5 eV in r²SCAN, a main entry was typically 15% from the one measured with infrared light and at worst 3 times it, in NaNO₂, and small entries were far rougher."}, "notes": ["The response has local fields but no excitons, and keeps r²SCAN's own gap, which is about 5.3 eV on its k-mesh, though a mesh can miss the band edges.", "d is half of χ⁽²⁾, in Voigt's notation with x along a and z along c. Symmetry, and Kleinman's at low frequency, gives the entries that aren't listed, and all change sign in the inverted crystal.", "A powder's d is Kurtz and Perry's root mean square over orientations, which ignores phase matching. The largest d is a size, without its sign.", "Miller's ratio is the powder's d over the cube of the mean linear susceptibility.", "r²SCAN can make the gap of an oxide of Zn far too narrow and the electrons' response too large, as in our tests it made ZnO's d₃₃ three times what Zu et al. (arXiv:2304.14532) measured.", "The remaining notes are on the crystal's structure and ground state.", "The gap in r²SCAN is typically 20 to 30% too narrow, by our tests."], "values": {"powder_d_pm_per_V": 0.08, "largest_d_with_pump_and_harmonic_polarised_alike_pm_per_V": 0.19, "light_polarised_for_that_d": "along c", "d_pm_per_V": {"d33": -0.19, "d31": 0.02, "d22": 0.02}, "refractive_indices_for_light_polarised": {"across c": 1.748, "along c": 1.733}, "miller_ratio_pm_per_V": 0.009}, "structure": {"cell": {"a": 5.656, "c": 27.116}, "sites": [["Zn", "3a", 0, 0, 0.0002], ["Al", "3a", 0, 0, 0.1185], ["Al", "3a", 0, 0, 0.3118], ["Al", "3a", 0, 0, 0.5001], ["Al", "3a", 0, 0, 0.6213], ["Al", "9b", 0.1615, 0.8385, 0.8895], ["Al", "9b", 0.1686, 0.8314, 0.3968], ["O", "3a", 0, 0, 0.1874], ["O", "3a", 0, 0, 0.4344], ["O", "3a", 0, 0, 0.6878], ["O", "3a", 0, 0, 0.9273], ["O", "9b", 0.1542, 0.8458, 0.2676], ["O", "9b", 0.165, 0.835, 0.7629], ["O", "9b", 0.166, 0.834, 0.5237], ["O", "9b", 0.1875, 0.8125, 0.0217]], "relaxed_in": "r²SCAN", "starting_structure": "a calculated one from the Materials Project"}, "ground_state": {"method": "r²SCAN", "program": "dft", "energy_above_hull_meV_per_atom": 29, "magnetic_order": "none"}, "run_times": {"this_property": ["r²SCAN DFPT Raman tensors and χ⁽²⁾ with their ground state (27 atoms, 3×3×3 k-mesh, 4×4×4 k-mesh for the density and further k-points of its own for the field's response): 93 s on 16 vCPUs (AMD EPYC)."]}}